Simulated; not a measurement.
{"film": "amorphous In–Zn oxide (In:Zn = 1:1)", "defect": "one added H", "method": "Plane-wave PAW DFT in VASP 6.6.1, with the potentials In_d, Ga_d_GW, Zn, O and H, at 450 eV, in a periodic amorphous cell of about 72 metal atoms, made self-consistent at the one k-point (¼, ¼, ¼). Each run begins with a rough one in PBEsol, which in a charged cell gives a BRMIX warning, as it starts from neutral atoms. Every run is a single point at a structure that r²SCAN relaxed in our DFT code, in a cell that a learned potential had quenched. A defect's structure is a minimum from a search about one site. It needn't be the lowest there, nor its charge the stable one. The cell has one defect for about 100 O, and a uniform background cancels any charge. Its O are matched to the perfect film's by the least movement, which also names any vacant site, and a distance from the defect is from the nearest of that site and its H. The O K edge is the absorption of X-rays by one O's 1s electron, in the dipole approximation, as the mean of three polarisations. The cell is made self-consistent, without spin, with a whole 1s electron or half of one taken from that O and from the cell, in the meta-GGA r²SCAN or LAK. With that density held, the empty levels are found at four special k-points. A line's energy is its level, plus the cost in total energy of the whole hole in the same functional, plus one constant for each method, which puts crystalline ZnO's highest peak at 537.6 eV, the median of seven published spectra, which span 1.1 eV. Lines are Gaussians, 1 eV wide at half height, and there are no vibrations or excitations of a second electron. Everything is for 528 to 548 eV. The edge is where the cross-section first reaches 0.25 Mb, the mean energy is weighted by it, and a peak is a maximum that stands out by 3% of the highest. An initial-state shift is the depth of r²SCAN's 1s level with no hole, less the mean in the perfect cell. For that, the levels of the half of the atoms that lie furthest from the defect are aligned with the perfect cell's. The O is the hydroxyl's, or at a vacancy the one within 4 Å whose level the vacancy changes most, up or down. It's compared with the O at the same site of the perfect film. A film's spectrum would be the mean over all its O. The initial-state shifts aren't corrected for the charged defect's periodic images or background. In, Ga and Zn count as bonded to O within 2.65, 2.35 and 2.5 Å, and to H within 2.45, 2.2 and 2.25, and H to O within 1.3.", "film's_making": "The film is modelled by 7 cubic, periodic and stoichiometric cells of 162 atoms, with no surface and no hydrogen of their own. A learned potential cooled each from a melt, at 10 K/ps from 1,900 to 700 K, at no pressure. 5 more of this film's cells were dropped for beginning to crystallise. r²SCAN relaxed the cells to zero pressure, though a cube keeps a shear stress of about 1 GPa, and aged them: it put a vacancy (neutral, and +2) or a proton at each O, or a hydride beside each metal atom, relaxed, undid that and relaxed again, and kept any form that was over 0.04 eV lower with no O–O or metal–metal bond. A wider search can still find lower ones. A sputtered or ALD film isn't made so, and its structure may differ.", "known_errors": "At three sites in r²SCAN with a whole hole, a 3×3×3 mesh in place of the four k-points changed the cross-section by 1% on average, and moved the edge and peaks by at most 0.1 eV, though a faint peak can come or go. No larger cell was tried, and no second code has repeated a spectrum.", "lab_check": "Six measured peaks of crystalline β-Ga₂O₃, In₂O₃ and Mg(OH)₂ were compared with our nearest ones. On the scale that we had fixed beforehand, from the highest peaks of ZnO and MgO, r²SCAN's with a whole hole were 1.0 eV off on average, or 30% of the peaks' spacing, which misses our bar of 15%. That matched different peaks of MgO, so after seeing the spectra we set the scale here on ZnO alone. On it the miss is 0.5 eV (15%) with a whole hole in either functional, which is no fresh test. Half a hole does as well on the oxides, but gives no separate first peak in the hydroxide. The heights weren't checked, and we found no measured spectrum of a film like these or of a defect.", "series": "O K edges: added H atoms in amorphous In–Zn oxide (In:Zn = 1:1)", "cell": {"name": "cell 6, site 116", "atoms_with_no_defect": "In36 Zn36 O90", "side_Å": 12.78, "film's_density_g/cm³": 6.32}, "charge": "+1", "hydrogen_is": "a hydroxyl", "atoms_within_4_Å_of_the_defect_or_described_below,_by_their_numbers_in_this_cell,_xyz_in_Å": "H 162: 0.00 0.00 0.00; O 116: -0.46 -0.74 -0.47; O 87: 0.68 1.42 0.60; Zn 48: 2.08 0.57 -0.67; Zn 44: -0.08 0.36 2.28; Zn 64: -0.61 0.08 -2.48; In 14: -2.58 -0.14 -0.10; O 151: -2.02 0.23 1.85; In 20: 0.19 -2.73 0.34; O 110: 0.27 -1.73 2.19; O 152: 1.49 0.07 -2.52; O 125: 2.88 -0.68 0.66; O 118: -0.57 2.06 -2.19; In 10: -0.52 3.07 -0.25; O 77: -2.54 -0.63 -2.11; O 117: 1.72 -2.87 -1.10; Zn 55: 1.96 2.93 1.11; O 89: 1.62 0.36 3.44; O 142: -0.52 -1.79 -3.35; O 81: -1.40 -3.50 -0.80; In 30: 2.40 -1.49 2.69", "O": "atom 116", "is": "a hydroxyl's O", "neighbours_(and_how_many_O_each_metal_has)": "Zn at 2.18 Å (5 O), In at 2.24 Å (5 O), In at 2.25 Å (5 O); H at 0.986 Å", "from_the_defect_Å": 0.99, "in_the_perfect_film": "Zn at 1.98 Å (4 O), In at 2.15 Å (5 O), In at 2.16 Å (5 O), Zn at 2.20 Å (5 O)", "moved_from_there_Å": 0.17, "initial-state_shift_in_r²SCAN_eV": 0.57, "of_which_the_change_from_the_perfect_film_eV": 1.0, "absorption_in_the_perfect_film": {"cross-section_in_Mb_at_every_0.5_eV_from_528_eV": {"r²SCAN, whole hole": "0.00 0.00 0.00 0.00 0.02 0.06 0.17 0.36 0.49 0.53 0.58 0.62 0.64 0.68 0.67 0.63 0.75 0.92 1.02 0.99 0.92 0.84 0.75 0.68 0.57 0.46 0.40 0.40 0.40 0.38 0.35 0.31 0.28 0.27 0.27 0.29 0.32 0.32 0.29 0.30 0.33", "r²SCAN, half a hole": "0.00 0.00 0.00 0.02 0.05 0.13 0.26 0.40 0.48 0.57 0.64 0.64 0.65 0.64 0.57 0.63 0.83 1.05 1.14 1.15 1.14 1.08 1.02 0.89 0.73 0.62 0.57 0.54 0.51 0.47 0.43 0.38 0.35 0.32 0.33 0.36 0.36 0.33 0.32 0.34 0.38", "LAK, whole hole": "0.00 0.00 0.00 0.01 0.02 0.08 0.20 0.37 0.47 0.50 0.55 0.59 0.62 0.66 0.64 0.63 0.76 0.90 0.99 0.96 0.89 0.79 0.70 0.64 0.55 0.44 0.39 0.40 0.40 0.38 0.35 0.30 0.27 0.27 0.27 0.28 0.31 0.31 0.29 0.29 0.33"}, "peaks_in_eV_(and_Mb)": {"r²SCAN, whole hole": "534.6 (0.69), 537.1 (1.02)", "r²SCAN, half a hole": "534.2 (0.66), 537.6 (1.15), 545.8 (0.37)", "LAK, whole hole": "534.6 (0.67), 537.1 (0.99)"}, "edge_eV": {"r²SCAN, whole hole": 531.22, "r²SCAN, half a hole": 530.96, "LAK, whole hole": 531.14}, "mean_energy_eV": {"r²SCAN, whole hole": 538.29, "r²SCAN, half a hole": 538.46, "LAK, whole hole": 538.28}}, "absorption_with_the_defect": {"cross-section_in_Mb_at_every_0.5_eV_from_528_eV": {"r²SCAN, whole hole": "0.00 0.00 0.00 0.00 0.00 0.00 0.00 0.01 0.05 0.13 0.29 0.44 0.50 0.60 0.72 0.72 0.71 0.74 0.80 0.89 1.10 1.22 1.21 1.22 1.17 0.97 0.74 0.54 0.43 0.39 0.38 0.36 0.35 0.33 0.32 0.33 0.35 0.35 0.35 0.36 0.34", "r²SCAN, half a hole": "0.00 0.00 0.00 0.00 0.00 0.00 0.01 0.03 0.09 0.19 0.32 0.40 0.49 0.60 0.59 0.56 0.55 0.56 0.61 0.79 1.03 1.13 1.15 1.26 1.41 1.38 1.13 0.86 0.71 0.63 0.57 0.53 0.49 0.45 0.43 0.43 0.43 0.43 0.44 0.43 0.39", "LAK, whole hole": "0.00 0.00 0.00 0.00 0.00 0.00 0.00 0.01 0.04 0.12 0.26 0.41 0.47 0.56 0.70 0.72 0.71 0.75 0.80 0.88 1.05 1.19 1.20 1.19 1.15 0.96 0.74 0.55 0.43 0.38 0.38 0.36 0.35 0.34 0.33 0.32 0.34 0.35 0.34 0.35 0.34"}, "peaks_in_eV_(and_Mb)": {"r²SCAN, whole hole": "538.6 (1.23)", "r²SCAN, half a hole": "534.6 (0.61), 540.2 (1.43)", "LAK, whole hole": "538.7 (1.21)"}, "edge_eV": {"r²SCAN, whole hole": 532.88, "r²SCAN, half a hole": 532.72, "LAK, whole hole": 532.96}, "mean_energy_eV": {"r²SCAN, whole hole": 539.39, "r²SCAN, half a hole": 539.94, "LAK, whole hole": 539.43}}, "change_from_the_perfect_film_eV": {"edge": {"r²SCAN, whole hole": 1.66, "r²SCAN, half a hole": 1.76, "LAK, whole hole": 1.82}, "mean energy": {"r²SCAN, whole hole": 1.1, "r²SCAN, half a hole": 1.48, "LAK, whole hole": 1.15}}, "run_times": ["r²SCAN ground state, with core levels and field gradients, in VASP, 2 runs (162 to 163 atoms): 517 to 691 s each on 16 vCPUs (Intel Xeon).", "r²SCAN single point with a core hole, and its absorption at that density, in VASP, 2 runs (162 to 163 atoms): 1,841 to 2,516 s each on 16 vCPUs (AMD EPYC, Intel Xeon).", "r²SCAN single point with half a core hole, and its absorption at that density, in VASP, 2 runs (162 to 163 atoms): 1,669 to 2,517 s each on 16 vCPUs (AMD EPYC).", "LAK single point with a core hole, and its absorption at that density, in VASP, 2 runs (162 to 163 atoms): 1,897 to 1,920 s each on 16 vCPUs (AMD EPYC, Intel Xeon).", "LAK ground state, with core levels and field gradients, in VASP, 2 runs (162 to 163 atoms): 810 to 851 s each on 16 vCPUs (AMD EPYC, Intel Xeon)."]}